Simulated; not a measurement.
{"formula": "Zr2Ru5ZnB2", "space_group": "P4/mbm", "property": "optical response and colour of a metal", "method": {"name": "r²SCAN", "program": "dft", "known_error": "In our tests on 21 metals, its reflectance near 633 nm missed the measured one by 4 percentage points in the median, but by 19 to 28 in copper, TiN and AuAl₂, and in an earlier test by 38 in VN."}, "notes": ["The spectrum is that of independent particles, without local fields or spin–orbit coupling. The free electrons' damping isn't calculated, but taken as 0.1 eV. The transitions between bands are smeared by 0.1 eV, and their lifetimes, which would smooth peaks and dips, are left out.", "A reflectance is a flat surface's at normal incidence, and the colour is that of its mirror reflection in daylight. They and ε are means over polarisations. The film is free-standing and has that mean ε, and the sunlight is AM1.5G. The sphere is far smaller than the wavelength, and a value for a range is a mean over photon energy. The dip is the lowest clear local minimum from 390 to 750 nm, and its place is only rough.", "The lowest plasmon is taken as the first energy at which ε₁ rises through zero with an ε₂ under 2, or under 5 if that zero is sharp. The strongest peak of energy loss can lie far higher. Over 8 eV ε₁ often grazes zero, so the plasmon can be many eV wide, and another zero could have counted. Its energy hasn't been tested against measurement."], "structure": {"cell": {"a": 9.291, "c": 3.082}, "sites": [["Zr", "4g", 0.1752, 0.6752, 0], ["Ru", "2c", 0, 0.5, 0.5], ["Ru", "8j", 0.0718, 0.2153, 0.5], ["Zn", "2a", 0, 0, 0], ["B", "4g", 0.3747, 0.8747, 0]], "relaxed_in": "r²SCAN", "starting_structure": "a calculated one from the Alexandria database"}, "values": {"unscreened_plasma_energy_of_free_electrons_eV": 3.51, "least_unscreened_plasma_energy_over_polarisations_eV": 2.91, "polarisation_of_plasmon_and_onset": "along c", "lowest_plasmon_eV": 14.58, "interband_onset_eV": null, "reflectance_percent": {"450 nm": 52, "550 nm": 46, "633 nm": 49, "650 nm": 49}, "permittivity_at_633_nm": {"ε1": 6.8, "ε2": 19}, "dip_in_reflectance": {"wavelength_nm": 550, "reflectance_percent": 46}, "interband_ε2": {"0.5 eV": 58, "0.75 eV": 36, "1 eV": 33, "1.25 eV": 30, "1.5 eV": 24, "2 eV": 19, "3 eV": 21, "5 eV": 12}, "colour_CIELAB": {"L*": 74, "a*": 3, "b*": -4, "C*": 5}, "sunlight_absorbed_by_an_opaque_piece_percent": 45, "daylight_through_a_10_nm_film_percent": 24, "width_of_hyperbolic_range_eV": 0.0, "absorption_of_a_small_sphere_in_water_um2_per_um3": {"400 to 700 nm": 10, "700 to 1350 nm": 5.3}, "mean_interband_ε2_from_800_to_2500_nm": 34}, "ground_state": {"method": "r²SCAN", "program": "dft", "energy_above_hull_meV_per_atom": 0, "magnetic_order": "none"}, "notes_on_the_results": {"notes": ["The free electrons' plasma energy is 3.51 eV (2.9 across c and 4.5 along c). The plasmon is given for light polarised along c, where the crystal conducts best. That polarisation's ε₁ first rises through zero at 0.94 eV, but with an ε₂ of 22 that is too damped to count as a plasmon. The lowest zero that is sharp, or has little loss, is the plasmon at 14.58 eV.", "Up to 8 eV, the mean ε₂ of the transitions between bands has a local peak of 23 at 2.6 eV. For light polarised along c, the ε₂ of the transitions between bands is already over 1 at 0.3 eV, the lowest energy that is looked at, so no onset is given. A clear window, in which it stays under 1 just above the plasmon, is looked for only where the plasmon lies under 5 eV.", "At 633 nm, depending on the polarisation, it reflects 50% across c and 47% along c, a contrast of 3 points.", "The absorption of a small sphere of it in water has no strong, clear peak between 0.5 and 5 eV, but rises to 44 μm² per μm³ by 5 eV. The sphere's plasmon needs ε₁ near −3.5 and a small ε₂.", "From 3.31 eV to 4.07 eV, ε₁ is negative for one polarisation and positive for another, and that is the widest of several such stretches. But to count as hyperbolic it has to be larger in size than ε₂ in both, and no such range is 0.05 eV wide. Within that stretch it comes nearest at 3.43 eV, where ε is 1.8 + 19i across c and −2.2 + 23i along c."]}, "run_times": {"this_property": ["r²SCAN single point with independent-particle optics (20 atoms, 224 k-points, 112-point k-mesh for the optics, 280 bands, k·p interpolation between the k-points): 3.8 min on 4 vCPUs (AMD EPYC)."]}}